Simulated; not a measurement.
{"formula": "CoCr2O4", "space_group": "Fd-3m", "property": "Raman spectrum", "method": {"name": "harmonic modes at Γ, from force constants by displacements in r²SCAN+U, and Raman tensors by perturbation theory in PBEsol, with Placzek's formula for a powder's areas at 532 nm and 300 K, off resonance", "program": "The DFT code, with our own scripts for the modes, their symmetries and their areas", "known_error": "In our tests on 11 magnets with a gap, ten of them with a U, half of 62 measured Raman lines were met within 1.2%, and nine in ten within 3.8%."}, "notes": ["Strongest means of largest area. Widths aren't calculated, and a narrow line may stand taller.", "At third order the DFT code takes a magnet only in a GGA without a U, whose gap is usually far too narrow, and the response may then be several times too large. So the lines' areas, the permittivity and any longitudinal frequency are unsettled, and nothing that rests on them counts as a value.", "Only a few kinds of bond are examined in naming a mode's motion, so it may also stretch others.", "Scattering by magnons is left out.", "The remaining notes are on the crystal's structure and ground state.", "In our tests on oxides, the gap in r²SCAN with a U missed measured ones by 0.5 eV on average, and was about as often too wide as too narrow.", "r²SCAN+U can choose the wrong magnetic order, or give one to a crystal that really has none."], "caution": "Some of these results are doubtful; see the notes after them.", "structure": {"origin_choice": 2, "cell": {"a": 8.351}, "sites": [["Co", "8a", 0.125, 0.125, 0.125], ["Cr", "16d", 0.5, 0.5, 0.5], ["O", "32e", 0.2619, 0.2619, 0.2619]], "relaxed_in": "r²SCAN+U (U = 2.3 eV on Co and 1 eV on Cr)", "starting_structure": "a measured one from the Crystallography Open Database"}, "values": {"lines_allowed_by_symmetry": 5, "strongest_line_cm-1": null, "strongest_line_percent_of_area": null, "strongest_line_efficiency_1e-9_per_cm_per_sr": null, "total_efficiency_1e-9_per_cm_per_sr": null, "lines": [{"frequency_cm-1": 198, "symmetry": "T2g", "area_percent_of_strongest": null, "kinetic_energy_and_motion": "Co 94%"}, {"frequency_cm-1": 454, "symmetry": "Eg", "area_percent_of_strongest": null, "kinetic_energy_and_motion": "O 100%; stretches Cr–O"}, {"frequency_cm-1": 510, "symmetry": "T2g", "area_percent_of_strongest": null, "kinetic_energy_and_motion": "O 95%"}, {"frequency_cm-1": 599, "symmetry": "T2g", "area_percent_of_strongest": null, "kinetic_energy_and_motion": "O 99%"}, {"frequency_cm-1": 686, "symmetry": "A1g", "area_percent_of_strongest": null, "kinetic_energy_and_motion": "O 100%; stretches Co–O and Cr–O"}], "optical_modes_by_where_symmetry_allows_them": {"Raman": "A1g + Eg + 3T2g", "infrared": "4T1u", "neither Raman nor infrared": "2A2u + 2Eu + T1g + 2T2u"}, "mean_electronic_permittivity_in_PBEsol": null}, "measured": ["The measured highest Raman-active phonon that isn't an LO mode is 688 cm⁻¹, at 300 K, by Raman spectroscopy (Efthimiopoulos et al., Physical Review B, 2015).", "A measured frequency includes anharmonicity, which a harmonic one leaves out, and a mode that the measurement doesn't see can lie higher."], "ground_state": {"method": "r²SCAN+U", "program": "dft", "energy_above_hull_meV_per_atom": 0, "magnetic_order": "ferrimagnetic"}, "notes_on_the_results": {"notes": ["Those differ slightly, which adds to the error of any difference between the runs, and can by itself fail a check.", "By the unsettled areas, the line of largest area, at 686 cm⁻¹ and of symmetry A1g, has an efficiency of 40620 × 10⁻⁹ per cm and steradian, and 57% of the area of all the lines. Together, they have 70935 × 10⁻⁹ per cm and steradian.", "In the vibration at 686 cm⁻¹, with the largest move of an atom taken as 0.1 Å, the first-order changes of length include +0.10 Å for Co–O (1.98 Å long) and −0.05 Å for Cr–O (1.99 Å long).", "The Raman tensors hadn't quite settled with the k-points and the real-space grids. The DFT code bounds their error by 15% of the largest entry, and a strength goes as their square.", "With a least direct gap of only 0.57 eV in PBEsol, the Raman strengths are rough, and in our test a gap of 1.2 eV gave ZnO the wrong strongest line. They grow fast as a gap narrows, so any error in the gap shows in them, and a laser of 2.33 eV that is near the real gap, or above it, gives other strengths, by resonance.", "A separate calculation of its harmonic spectrum, by frozen waves, found no imaginary mode at its own wavevectors."]}, "run_times": {"this_property": ["r²SCAN+U finite-difference Γ-point phonons with their ground state (14 atoms, 5×5×5 k-mesh, spin-polarised): 49 s on 16 vCPUs (AMD EPYC).", "PBEsol single point (14 atoms, 4×4×4 k-mesh, spin-polarised): 8 s on 4 vCPUs (AMD EPYC).", "PBEsol DFPT Raman tensors and χ⁽²⁾ with their ground state (14 atoms, 4×4×4 k-mesh, 8×8×8 k-mesh for the field's response in a reduced basis, spin-polarised): 26 min on 16 vCPUs (AMD EPYC).", "PBEsol single point, 2 runs (14 atoms, spin-polarised): 9 s (4×4×4 k-mesh) and 16 s (7×7×7 k-mesh) on 4 vCPUs (AMD EPYC).", "PBEsol single point with band energies, 3 runs (14 atoms, 7×7×7 k-mesh, spin-polarised): from 19 s (bands at 15 k-points) to 27 s (bands at 49 k-points) on 4 vCPUs (AMD EPYC), summing to 69 s.", "Together these used 7.2 vCPU-hours."]}}